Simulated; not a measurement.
{"formula": "KAgMnI4", "space_group": "I-4", "property": "refractive index and optical absorption", "method": {"name": "r²SCAN+U+rVV10 by independent particles, moved to HSE06's gap, without excitons, local fields, phonons or spin–orbit coupling", "program": "dft", "known_error": "We have no test on magnets, and in our tests on 54 other crystals with direct gaps over 1.2 eV, it missed the refractive index measured below the gap by 3% on average."}, "notes": ["In a magnet one shift for all transitions is crude, and those within an ion's own shell, which colour many such crystals, are missing. If p, d or f levels of I form a band edge, spin–orbit coupling mixes them, which can brighten a weak or forbidden transition, though not one that parity forbids, and can shrink the spread between polarisations.", "Spin–orbit coupling, which is left out, narrows the band gap by an estimated 0.17 eV, and may move the onsets by as much.", "The onsets share the error of HSE06's gap. We have no test on such magnets, and in our tests on 44 magnetic insulators of 3d metals HSE06 missed the measured gap by 0.7 eV on average.", "The remaining notes are on the crystal's structure and ground state.", "In our tests on five chlorides and bromides, the gap in r²SCAN with a U was up to 1.5 eV too narrow.", "With spin–orbit coupling a gap in r²SCAN+U+rVV10 is usually too narrow, so it needn't be nearer the real one than the gap without.", "r²SCAN+U+rVV10 can choose the wrong magnetic order, or give one to a crystal that really has none."], "caution": "Some of these results are doubtful; see the notes after them.", "values": {"refractive_index_at_long_wavelengths": 1.97, "electronic_permittivity": 3.86, "refractive_index_at_589_nm": 2.04, "refractive_index_at_589_nm_by_polarisation": {"across c": 2.08, "along c": 1.94}, "birefringence_at_long_wavelengths": 0.12, "birefringence_at_589_nm": 0.137, "abbe_number": 19, "onset_of_direct_absorption_at_1_per_μm_eV": 3.76, "onset_above_band_gap_eV": 0.15, "onset_of_direct_absorption_at_10_per_μm_eV": 4.22, "direct_absorption_at_589_nm_per_μm": 0, "efficiency_of_an_ideal_solar_cell_0.5_μm_thick_by_direct_absorption_percent": 0.4}, "structure": {"cell": {"a": 7.829, "c": 8.902}, "sites": [["K", "2a", 0, 0, 0], ["Ag", "2b", 0, 0, 0.5], ["Mn", "2c", 0, 0.5, 0.25], ["I", "8g", 0.2049, 0.2283, 0.3338]], "relaxed_in": "r²SCAN+U+rVV10 (U = 1.7 eV on Mn)", "starting_structure": "a calculated one from the Alexandria database"}, "ground_state": {"method": "r²SCAN+U+rVV10", "program": "dft", "energy_above_hull_meV_per_atom": 63, "magnetic_order": "antiferromagnetic"}, "notes_on_the_results": {"notes": ["Every transition is moved up by 0.62 eV, which makes the least direct gap 3.67 eV, as in HSE06. The band gap in HSE06 is 3.61 eV, and without phonons nothing is absorbed between the two.", "The transition across r²SCAN+U+rVV10's least direct gap is weak: its Kane energy 2|p|²/m is 0.79 eV, as a mean over polarisations (0.00 across c and 2.4 along c). The first transition at that point whose mean Kane energy is 1 eV or more lies 0.37 eV higher.", "Some polarisation reaches 1 per μm at 3.68 eV, and at 3.97 eV all of them do, a spread of 0.29 eV. By axis, it is first reached at 3.91 eV across c and 3.68 eV along c.", "Up to 11 eV, the mean ε₂, smoothed by 0.1 eV, has peaks of 2.4 at 4.6 eV and 6.4 at 7.9 eV.", "The order of its spins splits polarisations that the given structure makes alike, so the spread of the onsets is unsure, and the birefringence may owe something to that order.", "The remaining notes are on the crystal's structure and ground state.", "The crystal's relaxation moved far from the starting structure.", "The spins lie 7.1 Å or more apart and hardly couple, so they would be paramagnetic at all but the lowest temperatures."]}, "run_times": {"this_property": ["HSE06 single point with band energies (14 atoms, 16 k-points, bands at 4 k-points, spin-polarised): 60 s on 16 vCPUs (AMD EPYC).", "r²SCAN+U+rVV10 single point with independent-particle optics (14 atoms, 96 k-points, 24-point k-mesh for the optics, 213 bands, k·p interpolation between the k-points, spin-polarised): 57 s on 16 vCPUs (AMD EPYC).", "r²SCAN+U+rVV10 single point with independent-particle optics (14 atoms, 96 k-points, 1 k-point for the optics, 46 empty bands, spin-polarised): 44 s on 16 vCPUs (AMD EPYC).", "Together these used 43 vCPU-minutes."]}}